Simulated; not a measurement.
{"formula": "V2Rh3Pd", "space_group": "Cmmm", "property": "optical response and colour of a metal", "method": {"name": "r²SCAN", "program": "dft", "known_error": "In our tests on 21 metals, its reflectance near 633 nm missed the measured one by 4 percentage points in the median, but by 19 to 28 in copper, TiN and AuAl₂, and in an earlier test by 38 in VN."}, "notes": ["The spectrum is that of independent particles, without local fields or spin–orbit coupling. The free electrons' damping isn't calculated, but taken as 0.1 eV. The transitions between bands are smeared by 0.1 eV, and their lifetimes, which would smooth peaks and dips, are left out.", "A reflectance is a flat surface's at normal incidence, and the colour is that of its mirror reflection in daylight. They and ε are means over polarisations. The film is free-standing and has that mean ε, and the sunlight is AM1.5G. The sphere is far smaller than the wavelength, and a value for a range is a mean over photon energy.", "These are the figures of the magnetic order that is given, and can change much with that order. The plasma energy and colour can be far off if the moments are false.", "The lowest plasmon is taken as the first energy at which ε₁ rises through zero with an ε₂ under 2, or under 5 if that zero is sharp. The strongest peak of energy loss can lie far higher. Over 8 eV ε₁ often grazes zero, so the plasmon can be many eV wide, and another zero could have counted. Its energy hasn't been tested against measurement.", "The remaining notes are on the crystal's structure and ground state.", "r²SCAN can give a metal moments that are too large, or that the real one lacks, and can choose the wrong order."], "caution": "The crystal's structure or ground state is in some doubt; see the notes after the results.", "values": {"unscreened_plasma_energy_of_free_electrons_eV": 4.44, "least_unscreened_plasma_energy_over_polarisations_eV": 3.84, "polarisation_of_plasmon_and_onset": "along a", "lowest_plasmon_eV": 9.44, "interband_onset_eV": null, "reflectance_percent": {"450 nm": 69, "550 nm": 69, "633 nm": 71, "650 nm": 71}, "permittivity_at_633_nm": {"ε1": -12, "ε2": 46}, "interband_ε2": {"0.5 eV": 80, "0.75 eV": 75, "1 eV": 69, "1.25 eV": 68, "1.5 eV": 60, "2 eV": 44, "3 eV": 25, "5 eV": 6.4}, "plasmonic_quality_−ε1/ε2_at_633_nm": 0.27, "colour_CIELAB": {"L*": 87, "a*": 1, "b*": 0, "C*": 1}, "sunlight_absorbed_by_an_opaque_piece_percent": 30, "daylight_through_a_10_nm_film_percent": 9, "width_of_hyperbolic_range_eV": 0.0, "absorption_of_a_small_sphere_in_water_um2_per_um3": {"400 to 700 nm": 7.3, "700 to 1350 nm": 2.3}, "mean_interband_ε2_from_800_to_2500_nm": 70}, "structure": {"cell": {"a": 3.878, "b": 11.542, "c": 3.67}, "sites": [["V", "4i", 0, 0.335, 0], ["Rh", "2c", 0.5, 0, 0.5], ["Rh", "4j", 0, 0.1698, 0.5], ["Pd", "2a", 0, 0, 0]], "relaxed_in": "r²SCAN", "starting_structure": "a calculated one from the Alexandria database"}, "ground_state": {"method": "r²SCAN", "program": "dft", "energy_above_hull_meV_per_atom": 36, "magnetic_order": "ferromagnetic", "kind_of_order_is_decided_in_this_method": false}, "notes_on_the_results": {"notes": ["The free electrons' plasma energy is 4.44 eV (5.0 along a, 3.8 along b and 4.3 along c). The plasmon is given for light polarised along a, where the crystal conducts best. That polarisation's ε₁ first rises through zero at 0.93 eV, but with an ε₂ of 72 that is too damped to count as a plasmon. The lowest zero that is sharp, or has little loss, is the plasmon at 9.44 eV.", "For light polarised along a, the ε₂ of the transitions between bands is already over 1 at 0.3 eV, the lowest energy that is looked at, so no onset is given. A clear window, in which it stays under 1 just above the plasmon, is looked for only where the plasmon lies under 5 eV.", "At 633 nm, depending on the polarisation, it reflects 71% along a, 71% along b and 69% along c, a contrast of 2 points.", "The absorption of a small sphere of it in water has no strong, clear peak between 0.5 and 5 eV, but rises to 66 μm² per μm³ by 5 eV. The sphere's plasmon needs ε₁ near −3.5 and a small ε₂.", "From 0.52 eV to 0.92 eV, ε₁ is negative for one polarisation and positive for another, and that is the widest of several such stretches. But to count as hyperbolic it has to be larger in size than ε₂ in both, and no such range is 0.05 eV wide. Within that stretch it comes nearest at 0.64 eV, where ε is −17 + 83i along a, 17 + 86i along b and 15 + 82i along c.", "The remaining notes are on the crystal's structure and ground state.", "The magnetic order is undecided, since the lowest states are too close to rank with confidence."]}, "run_times": {"this_property": ["r²SCAN single point with independent-particle optics (6 atoms, 1,080 k-points, 540-point k-mesh for the optics, 107 bands, k·p interpolation between the k-points, spin-polarised): 3.3 min on 4 vCPUs (AMD EPYC)."]}}